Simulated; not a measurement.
{"formula": "K2YSbSe4", "space_group": "P2/m", "property": "band gap", "method": {"name": "HSE06, without phonons or spin–orbit coupling, but for the values that name the coupling", "program": "dft", "known_error": "In our tests on 150 semiconductors to which it gave 1 to 4 eV, HSE06 missed the measured gap by 0.3 eV on average, and was up to about 1 eV too narrow in ionic ones."}, "notes": ["The change that spin–orbit coupling makes to the gap is from HSE06 made self-consistent with it.", "In our tests on 16 gaps under 4 eV, HSE06 with the coupling was 0.2 eV narrower than measured on average, and it can be 1 eV narrower in an ionic crystal.", "Coordinates of k are in the reciprocal axes of the conventional cell."], "values": {"band_gap_eV": 1.98, "gap_type": "indirect", "valence_top_at": "zone-boundary point k = (0, 0.5, 0.5)", "conduction_bottom_at": "zone-boundary point k = (0, 0, 0.5)", "least_direct_gap_eV": 2.04, "least_direct_gap_at": "zone-boundary point k = (0.5, 0, 0)", "band_gap_with_spin_orbit_eV": 1.91, "least_direct_gap_with_spin_orbit_eV": 1.96}, "structure": {"cell": {"a": 7.288, "b": 4.176, "c": 7.918, "beta": 107.58}, "sites": [["K", "1a", 0, 0, 0], ["K", "1e", 0.5, 0.5, 0], ["Y", "1f", 0, 0.5, 0.5], ["Sb", "1g", 0.5, 0, 0.5], ["Se", "2m", 0.2349, 0, 0.7077], ["Se", "2n", 0.2617, 0.5, 0.2911]], "relaxed_in": "r²SCAN+rVV10", "starting_structure": "a calculated one from the Alexandria database"}, "ground_state": {"method": "r²SCAN+rVV10", "program": "dft", "energy_above_hull_meV_per_atom": 11, "band_gap_eV": 1.68, "band_gap_with_spin_orbit_eV": 1.62, "magnetic_order": "none"}, "run_times": {"this_property": ["HSE06 single point with band energies, 2 runs (8 atoms): 7 s (16 k-points, bands at 1 k-point) and 16 s (48 k-points, bands at 5 k-points) on 16 vCPUs.", "HSE06+SOC single point with band energies (8 atoms, 16 k-points, bands at 1 k-point): 65 s on 16 vCPUs (Intel Xeon).", "Together these used 23 vCPU-minutes."]}}